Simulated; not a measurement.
{"formula": "Y2ScCuAl3Ge2", "space_group": "Amm2", "property": "optical response and colour of a metal", "method": {"name": "r²SCAN", "program": "dft", "known_error": "In our tests on 21 metals, its reflectance near 633 nm missed the measured one by 4 percentage points in the median, but by 19 to 28 in copper, TiN and AuAl₂, and in an earlier test by 38 in VN."}, "notes": ["The spectrum is that of independent particles, without local fields or spin–orbit coupling. The free electrons' damping isn't calculated, but taken as 0.1 eV. The transitions between bands are smeared by 0.1 eV, and their lifetimes, which would smooth peaks and dips, are left out.", "A reflectance is a flat surface's at normal incidence, and the colour is that of its mirror reflection in daylight. They and ε are means over polarisations. The film is free-standing and has that mean ε, and the sunlight is AM1.5G. The sphere is far smaller than the wavelength, and a value for a range is a mean over photon energy. The dip is the lowest clear local minimum from 390 to 750 nm, and its place is only rough.", "The lowest plasmon is taken as the first energy at which ε₁ rises through zero with an ε₂ under 2, or under 5 if that zero is sharp. The strongest peak of energy loss can lie far higher. Over 8 eV ε₁ often grazes zero, so the plasmon can be many eV wide, and another zero could have counted. Its energy hasn't been tested against measurement."], "values": {"unscreened_plasma_energy_of_free_electrons_eV": 3.46, "least_unscreened_plasma_energy_over_polarisations_eV": 2.94, "polarisation_of_plasmon_and_onset": "along b", "lowest_plasmon_eV": 15.43, "interband_onset_eV": null, "reflectance_percent": {"450 nm": 53, "550 nm": 52, "633 nm": 56, "650 nm": 57}, "permittivity_at_633_nm": {"ε1": 1.5, "ε2": 26}, "dip_in_reflectance": {"wavelength_nm": 410, "reflectance_percent": 49}, "interband_ε2": {"0.5 eV": 27, "0.75 eV": 18, "1 eV": 17, "1.25 eV": 28, "1.5 eV": 34, "2 eV": 24, "3 eV": 15, "5 eV": 8.5}, "colour_CIELAB": {"L*": 78, "a*": 1, "b*": 0, "C*": 1}, "sunlight_absorbed_by_an_opaque_piece_percent": 45, "daylight_through_a_10_nm_film_percent": 20, "width_of_hyperbolic_range_eV": 0.0, "absorption_of_a_small_sphere_in_water_um2_per_um3": {"400 to 700 nm": 13, "700 to 1350 nm": 3.7}, "mean_interband_ε2_from_800_to_2500_nm": 24}, "structure": {"cell": {"a": 4.096, "b": 11.922, "c": 6.931}, "sites": [["Y", "4d", 0, 0.2016, 0], ["Sc", "2a", 0, 0, 0.3951], ["Cu", "2a", 0, 0, 0.783], ["Al", "2b", 0.5, 0, 0.0273], ["Al", "4e", 0.5, 0.1154, 0.6779], ["Ge", "4e", 0.5, 0.1597, 0.3]], "relaxed_in": "r²SCAN", "starting_structure": "a calculated one from the Open Quantum Materials Database"}, "ground_state": {"method": "r²SCAN", "program": "dft", "energy_above_hull_meV_per_atom": 7, "magnetic_order": "none"}, "notes_on_the_results": {"notes": ["The free electrons' plasma energy is 3.46 eV (2.9 along a, 3.8 along b and 3.6 along c). The plasmon is given for light polarised along b, where the crystal conducts best. That polarisation's ε₁ first rises through zero at 0.80 eV, but with an ε₂ of 22 that is too damped to count as a plasmon. The lowest zero that is sharp, or has little loss, is the plasmon at 15.43 eV.", "Up to 8 eV, the mean ε₂ of the transitions between bands has a local peak of 34 at 1.4 eV. For light polarised along b, the ε₂ of the transitions between bands is already over 1 at 0.3 eV, the lowest energy that is looked at, so no onset is given. A clear window, in which it stays under 1 just above the plasmon, is looked for only where the plasmon lies under 5 eV.", "At 633 nm, by axis, ε is 1.8 + 18i along a, 3.5 + 31i along b and −0.93 + 29i along c. Depending on the polarisation, it reflects 51% along a, 59% along b and 60% along c, a contrast of 9 points.", "The absorption of a small sphere of it in water has no strong, clear peak between 0.5 and 5 eV, but rises to 61 μm² per μm³ by 5 eV. The sphere's plasmon needs ε₁ near −3.5 and a small ε₂.", "From 2.36 eV to 4.04 eV, ε₁ is negative for one polarisation and positive for another, and that is the widest of several such stretches. But to count as hyperbolic it has to be larger in size than ε₂ in both, and no such range is 0.05 eV wide. Within that stretch it comes nearest at 3.36 eV, where ε is 8.2 + 14i along a, −2.4 + 15i along b and −4.0 + 15i along c."]}, "run_times": {"this_property": ["r²SCAN single point with independent-particle optics (9 atoms, 360 k-points, 180-point k-mesh for the optics, 111 bands, k·p interpolation between the k-points): 72 s on 4 vCPUs (AMD EPYC)."]}}